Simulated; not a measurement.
{"formula": "HfAg", "space_group": "P4/nmm", "property": "an error bar on a formation energy", "method": {"name": "BEEF-vdW's ensemble, starting from the crystal as relaxed in r²SCAN", "program": "VASP 6.6.1", "settings": {"compare": "elements"}, "run_in": "BEEF-vdW", "as_run": ["Energies in BEEF-vdW, by VASP. Each spread is one standard deviation over its ensemble of functionals, with the structures and densities held.", "The crystal was relaxed again in BEEF-vdW, without spin, as its ground state had no moments, and its volume grew by 3.5%."], "by_quantity": ["formation energy: BEEF-vdW, with its ensemble's spread"], "in_general": "The crystal, its elements and competing phases are relaxed in BEEF-vdW, which has an ensemble of variants (Wellendorff et al., 2012). All variants are GGAs with the same dispersion, so their spread misses shared errors. Of our 124 nonmagnetic compounds, 65% had a measured enthalpy within one spread. BEEF-vdW's formation enthalpies averaged 0.18 eV per atom too shallow for insulators, 0.12 for carbides, nitrides and borides, and about right for intermetallics. VASP gives the energies, their parts, forces and stresses, and ASE makes the ensemble's members from the parts. Our own scripts step the structures to their minima, take differences between phases, and work out the members' spread and shares."}, "notes": ["Energies in BEEF-vdW, by VASP. Each spread is one standard deviation over its ensemble of functionals, with the structures and densities held.", "It wasn't set against any competing phase."], "structure": {"origin_choice": 2, "cell": {"a": 3.423, "c": 6.592}, "sites": [["Hf", "2c", 0.25, 0.25, 0.1415], ["Ag", "2c", 0.25, 0.25, 0.6145]], "relaxed_in": "r²SCAN", "starting_structure": "a calculated one from the Materials Project"}, "values": {"formation_energy_in_BEEF-vdW_in_eV_per_atom": -0.076, "spread_of_the_formation_energy_over_BEEF-vdW's_ensemble_in_eV_per_atom": 0.073}, "notes_on_the_results": {"notes": ["The crystal was relaxed again in BEEF-vdW, without spin, as its ground state had no moments, and its volume grew by 3.5%.", "Formation energy: −0.076 eV per atom, with a spread of 0.073, from hcp Hf (space group P6_3/mmc) and fcc Ag (space group Fm-3m)."], "on_the_method": {"uncertainty_of_the_calculation": {"formation energy": "0.07 eV per atom"}}}, "run_times": {"this_calculation": ["VASP, BEEF-vdW single point (4 atoms, 64 k-points, light settings): 20 s on 16 vCPUs (AMD EPYC).", "The learned potential PET-OMat, finite-difference Hessian to precondition DFT's relaxation, 2 runs (4 atoms): 14 to 16 s each on 4 vCPUs (AMD EPYC).", "VASP, BEEF-vdW relaxation, 2 runs (4 atoms, 4 steps): 2.1 min (294 k-points) and 5.2 min (1,352 k-points) on 16 vCPUs (AMD EPYC).", "VASP, BEEF-vdW single point with its error ensemble, 3 runs: from 16 s (1 atom, 18×18×18 k-mesh) to 77 s (2 atoms, 3,179 k-points) on 16 vCPUs, summing to 2.5 min.", "Together these used 2.8 vCPU-hours."]}}